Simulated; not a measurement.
{"formula": "CH3NH3F", "space_group": "R3m", "property": "lattice thermal conductivity", "of": {"temperature_K": 600}, "method": {"name": "the phonons' Boltzmann equation with three-phonon, four-phonon and isotope scattering, and wave-like tunnelling between branches, on forces from r²SCAN+rVV10", "program": "The DFT code, phono3py 4.13 and FourPhonon 1.3, with our own scripts for the force constants", "known_error": "In our tests near 300 K, some in PBEsol, crystals that were too anharmonic for this method or had imaginary modes came out at 0.3 to 4 times the measured value."}, "notes": ["The crystal is taken as perfectly ordered, and any mixing of its elements on one kind of site, as in a solid solution, would usually lower the conductivity, and greatly if their masses differ widely.", "An element's sites are numbered in the order in which the structure lists them.", "Wavevectors q are in the reciprocal axes of the conventional cell.", "The remaining notes are on the crystal's structure and ground state.", "In a crystal of molecules, the gap in r²SCAN+rVV10 was typically 35 to 45% narrower than by G₀W₀ in our tests."], "caution": "Some of these results are doubtful; see the notes after them.", "values": {"conductivity_W_per_m_K": null}, "structure": {"cell": {"a": 4.421, "c": 12.953}, "sites": [["C", "3a", 0, 0, 0], ["H", "9b", 0.1291, 0.8709, 0.141], ["H", "9b", 0.1995, 0.8005, 0.638], ["N", "3a", 0, 0, 0.1143], ["F", "3a", 0, 0, 0.5013]], "relaxed_in": "r²SCAN+rVV10", "starting_structure": "a calculated one from the Open Quantum Materials Database"}, "ground_state": {"method": "r²SCAN+rVV10", "program": "dft", "energy_above_hull_meV_per_atom": 72, "magnetic_order": "none"}, "notes_on_the_results": {"notes": ["The conductivity isn't settled, since in displacements as large as thermal motion's at 600 K the cubic forces are 34.4% of the harmonic ones, and we trust force constants of the lattice at rest only up to 30%. The fitted force constants give no imaginary phonon.", "Its phonons' widths are on average 59.9% of their frequencies, counting none as over 100%, where we trust this perturbation theory only up to 8%. Without four-phonon scattering, whose calculated rates are unsure once they are so high, the mean width would be 17.5%. Much of the heat would pass by tunnelling between modes, which this method overestimates in a crystal of weakly bound layers, chains or molecules. The solution itself came to 6.22 W/(m K), as a mean over directions. That and the figures below may be far off, and count as no values. In our tests, crystals that were too anharmonic mostly came out at 0.4 to 0.9 times their measured conductivities, but CuI at 4 times. The force constants were fitted to the forces in 158 randomly displaced supercells, with Born charges found by perturbation theory with r²SCAN.", "By direction, the solution came to 7.64 W/(m K) in the plane of a and b, and 3.39 along c. The lowest isn't settled, since much of it is tunnelling between modes, which this method overestimates across weakly bound layers or chains. The middle principal value, 7.64, may be too high, since 98% of it is tunnelling between modes, which this method overestimates across weakly bound chains or molecules.", "The heat capacity is 2.77 MJ/(m³ K). In displacements as large as classical thermal motion's, the cubic forces are 34% of the harmonic ones. The strongest bonds set that figure, which says little of a loosely held atom. Over all the modes, most of which carry little heat, the phonons' widths are on average 59.9% of their frequencies, and would be 17.5% without four-phonon scattering. Four-phonon collisions make 46% of the scattering of those that carry the heat.", "Half of the heat is carried by phonons below 66 cm⁻¹, and nine tenths below 335, in a spectrum that reaches 3129 and whose widest gap runs from 1717 to 2872. Half is carried by free paths of over 0.50 nm, in modes that hold 2.3% of the heat capacity. Half is carried by phonons that are faster than 2.8 km/s, and half by those that live longer than 0.18 ps. These medians follow whichever modes still carry the heat, so more scattering can raise them.", "By frequency, in steps of 50 cm⁻¹ from zero, the shares of the heat are 33, 39, 4, 2, 4, 4, 6 and 6%, with 2% above 400. By branch, counted from the lowest at each wavevector, the first 6 carry 23, 28, 22, 1, 2 and 4%, and the other 21 together 19%.", "These are the 8 modes with the largest shares of the heat on this mesh of 1,089 wavevectors, each with its number of equivalent wavevectors, its frequency, speed and lifetime, and their joint share: branch 3 at q = (1/11, 0, 0), ×6, 47 cm⁻¹, 5.6 km/s, 0.80 ps, 7.4%; branch 2 at q = (1/11, 0, 0), ×6, 20 cm⁻¹, 2.7 km/s, 1.5 ps, 3.4%; branch 1 at q = (1/11, 0, 0), ×6, 18 cm⁻¹, 2.6 km/s, 1.6 ps, 3.3%; branch 3 at q = (0, 1/11, 1/3), ×6, 65 cm⁻¹, 5.5 km/s, 0.37 ps, 3.2%; branch 3 at q = (1/11, 0, 1/3), ×6, 57 cm⁻¹, 4.7 km/s, 0.37 ps, 2.3%; branch 3 at q = (0, 0, 1/3), ×2, 39 cm⁻¹, 4.4 km/s, 0.83 ps, 2.0%; branch 1 at q = (1/11, 0, 1/3), ×6, 30 cm⁻¹, 2.4 km/s, 1.1 ps, 1.8%; branch 2 at q = (1/11, 1/11, 1/3), ×12, 43 cm⁻¹, 3.2 km/s, 0.39 ps, 1.8%. The modes nearest Γ also stand for the longer waves that the mesh misses, so their shares, and those of the lowest frequencies, depend on the mesh. The four-phonon rates are sampled at random, so the lifetime and share of a mode that is scattered mostly that way can be far off.", "It would be 5% higher without four-phonon scattering, the same with one isotope of each element, and the same by relaxation times, which treat every collision as resisting the flow. Tunnelling between modes gives 97% of it, or 6.0 W/(m K), which is left out of the shares of the heat above. In grains of 100 nm, whose walls scatter every phonon, it is 6.22 W/(m K), or 100% as much. That includes 6.0 W/(m K) of tunnelling, which was calculated again with the walls' scattering added to the modes' widths. Of the heat in those grains, tunnelling aside, half is carried below 67 cm⁻¹ and nine tenths below 335, and the lowest three branches carry 74%. Tunnelling isn't calculated again for the mean values without four-phonon scattering and with one isotope of each element, but is held at 6.0 W/(m K).", "By the fitted force constants, the lowest optical mode at Γ is 118 cm⁻¹, moving the atoms mostly perpendicular to c, with 45% of its kinetic energy on C, 32% on H (26% on H2) and 16% on F; and the lowest mode of the waves that double the cell, at q = (0, 1/2, 1), is 54 cm⁻¹, with 47% of its kinetic energy on F, 29% on C, 12% on H and 11% on N. A mode can be low because its atoms are heavy, so these shares needn't show which atom is held most loosely.", "At 600 K its phonons are strongly damped. Heat then also shifts their frequencies, which is left out, and can change the value by a third or more. The widths and the four-phonon share may be too high, and the conductivity too low, since the crystal has stiff bonds, with phonons up to 3129 cm⁻¹, and where such bonds swing, as in a molecular ion, this method can overstate four-phonon scattering. Hydrogen's zero-point motion is large, and its effect on the force constants is left out. In our test, r²SCAN gave LiH 1.5 times its measured conductivity, and NaH 3 times a pressed pellet's.", "A separate calculation of its harmonic spectrum, by frozen waves, found no imaginary mode at its own wavevectors.", "The remaining notes are on the crystal's structure and ground state.", "Learned potentials relaxed some other structures of this formula and put them higher, and DFT didn't calculate them, so one may still be lower."]}, "run_times": {"this_property": ["Drawing of randomly displaced supercells: 2 s on 4 vCPUs (AMD EPYC).", "r²SCAN+rVV10 single point, 130 runs: from 3 s (27 atoms, 12 k-points) to 14 s (45 atoms, 9 k-points) on 4 vCPUs, summing to 15 min.", "r²SCAN+rVV10 single point, 32 runs (45 atoms): from 3 s to 10 s (both of those: 12 k-points) on 16 vCPUs, summing to 3.8 min.", "r²SCAN DFPT permittivity and Born charges with their ground state (9 atoms, 5×5×5 k-mesh, further k-points of its own for the field's response): 5 s on 4 vCPUs (AMD EPYC).", "phono3py and FourPhonon, phonon Boltzmann transport with three-phonon scattering and randomly sampled four-phonon processes, after a fit of force constants to given forces (9 atoms, 1,089 three-phonon q-points): 2.8 min on 16 vCPUs (Intel Xeon).", "Together these used 2.8 vCPU-hours."]}}